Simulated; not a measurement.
{"formula": "ThSi2", "space_group": "P6/mmm", "property": "relaxed structure and ground state", "method": {"name": "vdW-DF3-opt2", "program": "VASP 6.6.1", "in_general": "The crystal is relaxed with density functional theory in VASP, a plane-wave PAW code, using vdW-DF3-opt2, a nonlocal van der Waals functional, with spin. DFT starts from a learned potential's guess (PET-MAD or PET-OMat) where that lies near the starting structure, and from the starting structure too where the guess goes far. A few collinear magnetic orders are tried wherever a moment survives, and the relaxation keeps the starting symmetry unless such an order lowers it. All this is at 0 K, for perfectly ordered crystals, without zero-point energy, spin–orbit coupling or a Hubbard U. VASP gives the energies, forces and stresses, and our own optimiser moves the atoms and the cell, with the stress corrected for the finite cutoff.", "caveats": ["Real samples usually lack some of their Si. This is the ideal structure, with none missing."]}, "notes": ["Thorium has no stable isotope, so this crystal is radioactive."], "values": {"volume_Å3_per_atom": 20.3, "density_g_per_cm3": 7.86, "formation_energy_eV_per_atom": -0.617, "band_gap_eV": 0.0, "magnetic_order": "none"}, "structure": {"cell": {"a": 4.122, "c": 4.14}, "sites": [["Th", "1a", 0, 0, 0], ["Si", "2d", "1/3", "2/3", 0.5]], "relaxed_in": "vdW-DF3-opt2", "starting_structure": "a measured one from the Crystallography Open Database", "before_relaxation": {"space_group": "P6/mmm", "cell": {"a": 4.136, "c": 4.126}, "sites": [["Th", "1a", 0, 0, 0], ["Si", "2d", "1/3", "2/3", 0.5]]}}, "measured": ["Measured at an unlisted temperature: a = 4.136 Å and c = 4.126 Å (Brown, Acta Crystallographica 14, 860, 1961; COD 2310354). The relaxed volume is 0.3% smaller."], "notes_on_the_results": {"notes": ["Relaxed ThSi₂: space group P6/mmm, 3 atoms in the primitive cell, 20.30 Å³ per atom, 7.86 g/cm³", "Neighbours: Th has 12 Si at 3.15 Å. Si has 3 Si at 2.38 Å and 6 Th at 3.15 Å.", "Formation energy: −0.617 eV per atom, from fcc Th (space group Fm-3m) and Si (space group Fd-3m).", "Magnetism: no moments. No lower state came from starting with parallel spins.", "Band gap (vdW-DF3-opt2): none, so it is a metal. The density of states at the Fermi level, averaged over about 0.1 eV, is 0.47 per eV per atom."]}, "run_times": {"this_calculation": ["VASP, vdW-DF3-opt2 single point, 3 runs (3 atoms, light settings): from 15 s (5×5×5 k-mesh, spin-polarised) to 28 s (8×8×8 k-mesh, spin-polarised) on 16 vCPUs (AMD EPYC), summing to 60 s.", "The learned potential PET-OMat, finite-difference Hessian to precondition DFT's relaxation, 2 runs (3 atoms): 7 s each on 4 vCPUs (Intel Xeon).", "VASP, vdW-DF3-opt2 relaxation, 2 runs (3 atoms): 45 s (392 k-points, 4 steps) and 96 s (13×13×13 k-mesh, 3 steps) on 16 vCPUs (AMD EPYC).", "VASP, vdW-DF3-opt2 single point with band energies (3 atoms, 10×10×10 k-mesh, bands at 171 k-points): 29 s on 16 vCPUs (AMD EPYC).", "Together these used 62 vCPU-minutes."]}}